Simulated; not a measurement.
{"formula": "Ta4Ru5Rh", "space_group": "C2/m", "property": "optical response and colour of a metal", "method": {"name": "r²SCAN", "program": "dft", "known_error": "In our tests on 21 metals, its reflectance near 633 nm missed the measured one by 4 percentage points in the median, but by 19 to 28 in copper, TiN and AuAl₂, and in an earlier test by 38 in VN."}, "notes": ["The spectrum is that of independent particles, without local fields or spin–orbit coupling. The free electrons' damping isn't calculated, but taken as 0.1 eV. The transitions between bands are smeared by 0.1 eV, and their lifetimes, which would smooth peaks and dips, are left out.", "A reflectance is a flat surface's at normal incidence, and the colour is that of its mirror reflection in daylight. They and ε are means over polarisations. The film is free-standing and has that mean ε, and the sunlight is AM1.5G. The sphere is far smaller than the wavelength, and a value for a range is a mean over photon energy.", "The lowest plasmon is taken as the first energy at which ε₁ rises through zero with an ε₂ under 2, or under 5 if that zero is sharp."], "structure": {"cell": {"a": 14.285, "b": 4.204, "c": 5.438, "beta": 110.05}, "sites": [["Ta", "4i", 0.1977, 0, 0.6308], ["Ta", "4i", 0.4152, 0, 0.1504], ["Ru", "2a", 0, 0, 0], ["Ru", "4i", 0.2051, 0, 0.1231], ["Ru", "4i", 0.3858, 0, 0.6412], ["Rh", "2c", 0, 0, 0.5]], "relaxed_in": "r²SCAN", "starting_structure": "a calculated one from the Alexandria database"}, "values": {"unscreened_plasma_energy_of_free_electrons_eV": 3.16, "least_unscreened_plasma_energy_over_polarisations_eV": 2.17, "polarisation_of_plasmon_and_onset": "in the direction in which the crystal conducts best", "lowest_plasmon_eV": null, "interband_onset_eV": null, "reflectance_percent": {"450 nm": 58, "550 nm": 57, "633 nm": 56, "650 nm": 56}, "permittivity_at_633_nm": {"ε1": 19, "ε2": 31}, "interband_ε2": {"0.5 eV": 38, "0.75 eV": 36, "1 eV": 33, "1.25 eV": 31, "1.5 eV": 31, "2 eV": 31, "3 eV": 31, "5 eV": 17}, "colour_CIELAB": {"L*": 80, "a*": -1, "b*": -1, "C*": 2}, "sunlight_absorbed_by_an_opaque_piece_percent": 43, "daylight_through_a_10_nm_film_percent": 12, "width_of_hyperbolic_range_eV": 0.0, "absorption_of_a_small_sphere_in_water_um2_per_um3": {"400 to 700 nm": 6.5, "700 to 1350 nm": 3.0}, "mean_interband_ε2_from_800_to_2500_nm": 34}, "ground_state": {"method": "r²SCAN", "program": "dft", "energy_above_hull_meV_per_atom": 5, "magnetic_order": "none"}, "notes_on_the_results": {"notes": ["The free electrons' plasma energy is 3.16 eV (3.9 at 5° from c, 3.1 along b and 2.2 nearly perpendicular to the bc plane). The plasmon is given for light polarised in the direction in which the crystal conducts best. That polarisation's ε₁ first rises through zero at 0.67 eV, but with an ε₂ of 32 that is too damped to count as a plasmon. That polarisation has no plasmon up to 24 eV.", "Up to 8 eV, the mean ε₂ of the transitions between bands has a local peak of 34 at 2.4 eV. For light polarised in the direction in which the crystal conducts best, the ε₂ of the transitions between bands is already over 1 at 0.3 eV, the lowest energy that is looked at, so no onset is given.", "At 633 nm, depending on the polarisation, the reflectance runs from 54 to 58%, a contrast of 4 points.", "The absorption of a small sphere of it in water has no strong, clear peak between 0.5 and 5 eV, but rises to 31 μm² per μm³ by 5 eV. The sphere's plasmon needs ε₁ near −3.5 and a small ε₂.", "From 2.94 eV to 3.56 eV, ε₁ is negative for one polarisation and positive for another, and that is the widest of several such stretches. But to count as hyperbolic it has to be larger in size than ε₂ in both, and no such range is 0.05 eV wide. Within that stretch it comes nearest at 3.39 eV, where ε is −3.1 + 28i along b and 3.5 + 30i at 40° from a."]}, "run_times": {"this_property": ["r²SCAN single point with independent-particle optics (10 atoms, 384 k-points, 173 bands, k·p interpolation between the k-points): 4.0 min on 4 vCPUs (AMD EPYC)."]}}